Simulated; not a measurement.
{"formula": "Cu2Ga2Se3S", "space_group": "C2", "property": "orbital make-up of the electronic states", "method": {"name": "r²SCAN, with Löwdin's projections of the states", "program": "our DFT code", "known_error": "In our tests on 61 crystals, our DFT code and VASP agreed within 0.05 eV on a centre and 1 point on a share nine times in ten, but another choice of orbitals often changes a share by 10 to 60% of itself, and typically moves a centre by 0.1 eV, or by 0.3 for an early metal's d and 0.7 for a metal's p."}, "notes": ["Our DFT code projects the states on free atoms' orbitals, made orthogonal by Löwdin's method, and our own script averages over energy, so counts and shares are approximate.", "A shell's centre is the mean energy of the middle 80% of its filled states, over all its element's atoms, and its marks are the means around their 10% and 90% points. Its count includes its share of the bonds, so a formally empty shell has one too.", "The shares of the highest filled and the lowest empty state are means over any states that are degenerate with them. Those within 0.3 eV can differ, since a flatter band nearby can outweigh that state.", "These states are calculated without spin–orbit coupling, which would split Se 4p.", "The remaining notes are on the crystal's structure and ground state.", "r²SCAN puts Cu's and Ag's filled d levels too high, so such a compound's gap is typically 0.6 to 1.1 eV too narrow, and can close."], "caution": "Some of these results are doubtful; see the notes after them.", "values": {"filled_shells": {"Cu 3d": {"electrons_per_atom": 9.8, "centre_eV": -1.88, "lower_mark_eV": -3.7, "upper_mark_eV": -0.8}, "Ga 4s": {"electrons_per_atom": 1.0, "centre_eV": -8.08, "lower_mark_eV": -14.5, "upper_mark_eV": -3.9}, "Ga 4p": {"electrons_per_atom": 1.7, "centre_eV": null, "lower_mark_eV": null, "upper_mark_eV": -2.1}, "Se 4p": {"electrons_per_atom": 4.6, "centre_eV": -3.85, "lower_mark_eV": -6.5, "upper_mark_eV": -1.0}, "S 3p": {"electrons_per_atom": 4.7, "centre_eV": -4.49, "lower_mark_eV": -7.0, "upper_mark_eV": -1.5}}, "shares_within_0.3_eV_of_the_valence_band_top_percent": {"Cu 3d": 47, "Se 4p": 37, "S 3p": 11, "Ga 4p": 1, "the rest": 3}, "shares_within_0.3_eV_of_the_conduction_band_bottom_percent": {"Ga 4s": 30, "Se 4p": 17, "S 3p": 4, "Cu 3d": 3, "the rest": 46}, "shares_of_the_highest_filled_state_percent": {"Cu 3d": 46, "Se 4p": 38, "S 3p": 14, "the rest": 2}, "shares_of_the_lowest_empty_state_percent": {"Ga 4s": 32, "Se 4p": 11, "S 3p": 2, "Cu 3d": 1, "the rest": 54}}, "structure": {"cell": {"a": 12.236, "b": 5.542, "c": 5.526, "beta": 116.52}, "sites": [["Cu", "4c", 0.1178, 0, 0.8518], ["Ga", "4c", 0.1232, 0.4804, 0.3787], ["Se", "2a", 0, 0.7396, 0], ["Se", "4c", 0.2502, 0.735, 0.7567], ["S", "2b", 0, 0.241, 0.5]], "relaxed_in": "r²SCAN", "starting_structure": "a calculated one from the Open Quantum Materials Database"}, "ground_state": {"method": "r²SCAN", "program": "our DFT code", "energy_above_hull_meV_per_atom": 4, "magnetic_order": "none"}, "notes_on_the_results": {"notes": ["Part of Ga 4p lies far down, among the s bands, which pull its lower mark down to −14.1 eV, and can pull its centre too, which comes out at −6.70 eV, so neither is given as a value.", "Energies are from the valence-band top, and states are counted down to −12 eV, or −17 for Ga 4s, Ga 4p, Se 4p and S 3p. A shell may have gaps between its marks, so its centre is a mean and needn't be a level. Weight in a distant band can pull a mark far out, and the centre too.", "At the conduction-band bottom the band is so light that few k-points lie near it, so the shares within 0.3 eV of it may be off by 10 points.", "The rest of the states lies in shells that aren't named, such as most elements' outer s, or in no orbital, as between the atoms. At the conduction-band bottom it is so large that the named shells are a poor description. Most metals' empty p shells aren't projected on, so their neighbours' counts and shares take in part of that weight."]}, "run_times": {"this_property": ["Our DFT code, r²SCAN single point with density of states (8 atoms, 6×6×6 k-mesh, 11×11×11 k-mesh for the density of states): 29 s on 16 vCPUs (AMD EPYC)."]}}